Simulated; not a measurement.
{"formula": "Cs3Cd2GeBr9", "space_group": "P-3m1", "property": "refractive index and optical absorption", "method": {"name": "r²SCAN+rVV10 by independent particles, moved to HSE06's gap, without excitons, local fields, phonons or spin–orbit coupling", "program": "dft", "known_error": "In our tests on 54 crystals with direct gaps over 1.2 eV, it missed the refractive index measured below the gap by 3% on average, while Abbe numbers were about a quarter too high, and absorption near the edge was often only half the measured."}, "notes": ["The onsets share the error of HSE06's gap. In our tests on 31 oxides and halides of Zn, Cd, Ga, In, Ge, Sn or Sb, HSE06's gap was nearly always narrower than the measured one, by 0.55 eV on average.", "The remaining notes are on the crystal's structure and ground state.", "The gap of a halide in r²SCAN+rVV10 is typically 25 to 35% too narrow, by our tests."], "caution": "Some of these results are doubtful; see the notes after them.", "structure": {"cell": {"a": 7.774, "c": 9.519}, "sites": [["Cs", "1a", 0, 0, 0], ["Cs", "2d", "1/3", "2/3", 0.3332], ["Cd", "2d", "1/3", "2/3", 0.8332], ["Ge", "1b", 0, 0, 0.5], ["Br", "3e", 0.5, 0, 0], ["Br", "6i", 0.1667, 0.8333, 0.6664]], "relaxed_in": "r²SCAN+rVV10", "starting_structure": "a calculated one from the Alexandria database"}, "values": {"refractive_index_at_long_wavelengths": 2.07, "electronic_permittivity": 4.28, "refractive_index_at_589_nm": 2.22, "refractive_index_at_589_nm_by_polarisation": {"across c": 2.21, "along c": 2.22}, "birefringence_at_long_wavelengths": 0.001, "birefringence_at_589_nm": 0.002, "abbe_number": null, "onset_of_direct_absorption_at_1_per_μm_eV": 2.94, "onset_above_band_gap_eV": 1.27, "onset_of_direct_absorption_at_10_per_μm_eV": 3.04, "direct_absorption_at_589_nm_per_μm": 0, "efficiency_of_an_ideal_solar_cell_0.5_μm_thick_by_direct_absorption_percent": 2.7}, "ground_state": {"method": "r²SCAN+rVV10", "program": "dft", "energy_above_hull_meV_per_atom": 16, "magnetic_order": "none"}, "notes_on_the_results": {"notes": ["Every transition is moved up by 0.60 eV, which makes the least direct gap 2.84 eV, as in HSE06. The band gap in HSE06 is 1.67 eV, and without phonons nothing is absorbed between the two.", "The transition across r²SCAN+rVV10's least direct gap, at A, is weak: its Kane energy 2|p|²/m is 0.06 eV, as a mean over polarisations (0.08 across c and 0.00 along c). That is summed over the 3 transitions within about 0.03 eV of the lowest. The first transition at that point whose mean Kane energy is 1 eV or more lies 0.11 eV higher.", "The polarisations' onsets lie close together: their spread, from where one reaches 1 per μm to where all do, is 0.07 eV.", "Up to 10 eV, the mean ε₂, smoothed by 0.1 eV, has 5 peaks, of which the lowest in energy and the most prominent are 4.9 at 3.3 eV, 3.8 at 5.1 eV, 3.8 at 5.8 eV and 4.6 at 8.3 eV.", "The mean index rises by 0.1699 from 656 to 486 nm, for an Abbe number of 7.2, which doesn't count, since with phonons the crystal would absorb some of that light across its indirect gap.", "Sunlight (AM1.5G) offers 23.4 mA/cm² above the band gap of 1.67 eV, of which a film 500 nm thick on a mirror, with no reflection at its front, absorbs 2.2 by direct transitions. With only the radiative loss of a perfect absorber with that gap, a film's efficiency would be 2.7%. With so indirect a gap a real film also absorbs with a phonon's help, as silicon does, and could be far more efficient."]}, "run_times": {"this_property": ["HSE06 single point with band energies (15 atoms, 36 k-points, bands at 4 k-points): 42 s on 16 vCPUs (Intel Xeon).", "r²SCAN+rVV10 single point with independent-particle optics (15 atoms, 36 k-points, 158 bands, k·p interpolation between the k-points): 2.1 min on 4 vCPUs (Intel Xeon).", "r²SCAN+rVV10 single point with independent-particle optics (15 atoms, 36 k-points, 1 k-point for the optics, 30 empty bands): 53 s on 4 vCPUs (Intel Xeon).", "Together these used 23 vCPU-minutes."]}}